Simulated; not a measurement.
{"formula": "BaIrO3", "space_group": "Cmcm", "property": "band gap", "method": {"name": "HSE06, without phonons or spin–orbit coupling", "program": "dft", "known_error": "In our one test on a magnet of a 4d or 5d metal HSE06's gap was about 2 eV wider than the measured one, and in 44 magnetic insulators of 3d metals it missed by 0.7 eV on average."}, "notes": ["Whether the gap is direct is judged in the zone of the magnetic cell, which is twice as large as the crystal's primitive cell and folds its bands.", "HSE06 with spin–orbit coupling isn't set up here for magnets.", "Spin–orbit coupling, which is left out, may change this gap.", "An atomic sphere holds only a third to three quarters of a 4d or 5d ion's spin.", "The remaining notes are on the crystal's structure and ground state.", "Without a U, r²SCAN can turn an insulating oxide or halide with moments into a metal.", "r²SCAN can give a metal moments that are too large, or that the real one lacks, and can choose the wrong order."], "caution": "Some of these results are doubtful; see the notes after them.", "values": {"band_gap_eV": 0.79, "gap_type": "indirect, but nearly direct", "least_direct_gap_eV": 0.8, "band_gap_with_spin_orbit_eV": null, "sizes_of_the_largest_moments_within_atomic_spheres_μB": {"Ir": 0.47, "O": 0.19}}, "measured": ["Measured on BaIrO3 (9R, C2/m): optical gap 0.15 eV (single crystal, approximate, gap opening below the 180 K magnetic transition)."], "structure": {"cell": {"a": 3.29, "b": 10.733, "c": 7.642}, "sites": [["Ba", "4c", 0, 0.2482, 0.25], ["Ir", "4a", 0, 0, 0], ["O", "4c", 0, 0.9455, 0.25], ["O", "8f", 0, 0.3879, 0.5402]], "relaxed_in": "r²SCAN", "starting_structure": "a calculated one from the Alexandria database"}, "ground_state": {"method": "r²SCAN", "program": "dft", "energy_above_hull_meV_per_atom": 76, "band_gap_eV": 0.0, "band_gap_with_spin_orbit_eV": 0.0, "magnetic_order": "antiferromagnetic", "kind_of_order_is_decided_in_this_method": false}, "notes_on_the_results": {"notes": ["HSE06's state is the lower of two that were found with the d or f orbitals filled differently, by 5 meV per atom.", "HSE06 can hold up moments and open a false gap in a compound of a 4d or 5d metal that is really a metal, as many ruthenates and molybdates are.", "The structure was relaxed as a metal's, since r²SCAN leaves it no gap.", "The remaining notes are on the crystal's structure and ground state.", "The crystal lies 76 meV per atom above another structure of this formula, one from our own calculations in space group Pnma.", "Another structure of this formula, a measured one (COD 4124001) in space group C2/m, lies 65 meV per atom below the crystal.", "The magnetic order is undecided, since the lowest states are too close to rank with confidence.", "The moments vanish in a run with spin–orbit coupling, so the magnetic order that is given may exist only without it."]}, "run_times": {"this_property": ["HSE06 single point with band energies, 3 runs (20 atoms, 54 k-points, spin-polarised): from 80 s (bands at 8 k-points) to 2.2 min (bands at 7 k-points) on 16 vCPUs, summing to 5.6 min.", "PBEsol+U single point, 5 runs (20 atoms, 12 k-points, spin-polarised): 17 to 27 s each on 4 vCPUs (Intel Xeon), summing to 1.8 min.", "PBEsol+U search for the lowest filling of the orbitals (20 atoms, 12 k-points, spin-polarised, light settings): 6.1 min on 4 vCPUs (Intel Xeon).", "PBEsol+U single point (20 atoms, 12 k-points, spin-polarised): 12 s on 4 vCPUs (Intel Xeon).", "Together these used 2.0 vCPU-hours."]}}